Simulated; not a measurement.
{"formula": "In2WO4", "space_group": "P-3m1", "property": "large polarons", "method": {"name": "r²SCAN+U (U = 3 eV on W), by Fröhlich's model and Feynman's solution of it, from the band masses, the Born charges and the vibrations at Γ", "program": "dft", "known_error": "In our tests on six simple semiconductors and halides, the electrons' coupling lay within 20% of the value that follows from measurements in five (listed by Devreese, arXiv:cond-mat/0004497) and was half of it in CuCl (whose measured phonon we took from memory), and holes, edges of d or f bands and compounds of Pb, Bi or Po weren't tested."}, "notes": ["The values leave out spin–orbit coupling.", "The remaining notes are on the crystal's structure and ground state.", "In our tests on oxides, the gap in r²SCAN with a U missed measured ones by 0.5 eV on average, and was about as often too wide as too narrow."], "caution": "The crystal's structure or ground state is in some doubt; see the notes after the results.", "values": {"electron_frohlich_coupling": null, "electron_polaron_binding_meV": null, "electron_polaron_mass_m_e": null, "hole_frohlich_coupling": null, "hole_polaron_binding_meV": null, "hole_polaron_mass_m_e": null, "mean_longitudinal_polar_phonon_meV": null}, "structure": {"cell": {"a": 6.162, "c": 8.229}, "sites": [["In", "1a", 0, 0, 0], ["In", "1b", 0, 0, 0.5], ["In", "2d", "1/3", "2/3", 0.1839], ["W", "2d", "1/3", "2/3", 0.6731], ["O", "2d", "1/3", "2/3", 0.454], ["O", "6i", 0.1766, 0.8234, 0.7461]], "relaxed_in": "r²SCAN+U (U = 3 eV on W)", "starting_structure": "a guess, made by putting other elements into another crystal's structure, and relaxing or resizing it with learned potentials"}, "ground_state": {"method": "r²SCAN+U", "program": "dft", "energy_above_hull_meV_per_atom": 228, "magnetic_order": "none"}, "notes_on_the_results": {"notes": ["A vibration at Γ is imaginary, at 77i cm⁻¹, so the crystal would distort. That vibration's kinetic energy is 100% O. The model can't be solved with that vibration. ε∞, which doesn't depend on the vibrations, is 4.98.", "The remaining notes are on the crystal's structure and ground state.", "The lowest calculated mixture of competing phases rests on the fitted energy of W, with which that metal's compounds are usually off by 0.1 eV for each of its atoms, and seldom by over 0.3. Alloys and other metal-rich compounds of W are left out in r²SCAN+U, and one of them might lower the mixture."]}, "run_times": {"this_property": ["r²SCAN+U DFPT Γ-point phonons, permittivity and Born charges with their ground state (14 atoms, 72 k-points, further k-points of its own for the field's response): 48 s on 16 vCPUs (AMD EPYC).", "r²SCAN+U single point with band energies, 2 runs (14 atoms, 144 k-points): 10 s (bands at 98 k-points) and 12 s (bands at 56 k-points) on 16 vCPUs (AMD EPYC).", "Together these used 19 vCPU-minutes."]}}